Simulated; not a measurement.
{"formula": "Nb5Ga13", "space_group": "Cmmm", "property": "plasma frequency and Fermi velocity", "method": {"name": "r²SCAN", "program": "The DFT code and BoltzTraP2 26.3.1", "known_error": "In our tests on 28 metals, its plasma frequencies missed the measured ones by 13% in the median and were mostly too high, most of all in the magnets Fe and FeSn, at 1.7 and 2.6 times the measured."}, "notes": ["BoltzTraP2 interpolated the bands from 2378 irreducible k-points. The sums over the Fermi surface are at 300 K, without spin–orbit coupling. The plasma frequency is Drude's, unscreened. All electrons are taken to have one mean free path λ, which isn't calculated. Correlations that make electrons heavier are left out."], "values": {"plasma_frequency_eV": 2.8, "rms_fermi_velocity_1e5_m_per_s": 4.05, "resistivity_times_mean_free_path_1e-16_ohm_m2": 28.7, "lowest_plasma_frequency_eV": 2.05, "highest_plasma_frequency_eV": 3.38, "resistivity_times_mean_free_path_along_best_axis_1e-16_ohm_m2": 21.4, "resistivity_times_mean_free_path_along_worst_axis_1e-16_ohm_m2": 46.4}, "structure": {"cell": {"a": 3.767, "b": 40.385, "c": 3.757}, "sites": [["Nb", "2a", 0, 0, 0], ["Nb", "4i", 0, 0.2161, 0], ["Nb", "4j", 0, 0.392, 0.5], ["Ga", "2c", 0.5, 0, 0.5], ["Ga", "4i", 0, 0.1116, 0], ["Ga", "4i", 0, 0.3354, 0], ["Ga", "4i", 0, 0.4455, 0], ["Ga", "4j", 0, 0.0547, 0.5], ["Ga", "4j", 0, 0.164, 0.5], ["Ga", "4j", 0, 0.2717, 0.5]], "relaxed_in": "r²SCAN", "starting_structure": "a measured one from the Crystallography Open Database"}, "ground_state": {"method": "r²SCAN", "program": "dft", "energy_above_hull_meV_per_atom": 0, "magnetic_order": "none"}, "notes_on_the_results": {"notes": ["The plasma frequency is 3.38 eV along c, 2.80 along a and 2.05 along b, with a root mean square of 2.80. On their own k-mesh, these sums have 0.29 states per eV and atom at the Fermi level.", "The resistivity times λ is 21.4 × 10⁻¹⁶ Ω m² along c, 27.5 along a and 46.4 along b, with a harmonic mean of 28.7."]}, "run_times": {"this_property": ["r²SCAN single point with band energies, 10 runs (18 atoms, 154 k-points): from 14 s (bands at 60 k-points) to 91 s (bands at 1,189 k-points) on 16 vCPUs (AMD EPYC), summing to 7.8 min.", "BoltzTraP2, band interpolation and Boltzmann transport, 5 runs (18 atoms, 7 bands): from 5 s (60 irreducible k-points) to 42 s (2,378 irreducible k-points) on 4 vCPUs (AMD EPYC), summing to 68 s.", "Together these used 2.2 vCPU-hours."]}}